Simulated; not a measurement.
{"formula": "MnVF4", "space_group": "Cmmm", "property": "band gap", "method": {"name": "HSE06, without phonons or spin–orbit coupling", "program": "dft", "known_error": "In our tests on 44 magnetic insulators of 3d metals, HSE06 missed the measured gap, mostly an edge of absorption, by 0.7 eV on average, and was usually too wide."}, "notes": ["The least direct gap is taken within one spin.", "Excitations within a partly filled d shell can absorb light far below this gap.", "Coordinates of k are in the reciprocal axes of the conventional cell.", "The remaining notes are on the crystal's structure and ground state.", "r²SCAN+U can choose the wrong magnetic order, or give one to a crystal that really has none."], "structure": {"cell": {"a": 6.849, "b": 6.861, "c": 3.286}, "sites": [["Mn", "2a", 0, 0, 0], ["V", "2c", 0.5, 0, 0.5], ["F", "4g", 0.3085, 0, 0], ["F", "4j", 0, 0.1967, 0.5]], "relaxed_in": "r²SCAN+U (U = 1.7 eV on Mn and 1 eV on V)", "starting_structure": "a calculated one from the Alexandria database"}, "values": {"band_gap_eV": 3.02, "gap_type": "between opposite spins", "valence_top_at": "zone-boundary point k = (0, 1, 0)", "conduction_bottom_at": "Γ", "least_direct_gap_eV": 3.2, "least_direct_gap_at": "Γ", "sizes_of_the_largest_moments_within_atomic_spheres_μB": {"Mn": 4.28, "V": 2.29}}, "ground_state": {"method": "r²SCAN+U", "program": "dft", "energy_above_hull_meV_per_atom": 3, "band_gap_eV": 1.95, "magnetic_order": "ferrimagnetic"}, "notes_on_the_results": {"notes": ["The valence top is in the minority spin, and the conduction bottom in the other."]}, "run_times": {"this_property": ["HSE06 single point with band energies (6 atoms, 108 k-points, bands at 5 k-points, spin-polarised): 16 s on 16 vCPUs (AMD EPYC)."]}}